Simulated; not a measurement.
{"formula": "NiRh2Zn8", "space_group": "Immm", "property": "optical response and colour of a metal", "method": {"name": "r²SCAN", "program": "our DFT code", "known_error": "In our tests on 21 metals, its reflectance near 633 nm missed the measured one by 4 percentage points in the median, but by 19 to 28 in copper, TiN and AuAl₂, and in an earlier test by 38 in VN."}, "notes": ["The spectrum is that of independent particles, without local fields or spin–orbit coupling. The free electrons' damping isn't calculated, but taken as 0.1 eV. The transitions between bands are smeared by 0.1 eV, and their lifetimes, which would smooth peaks and dips, are left out.", "A reflectance is a flat surface's at normal incidence, and the colour is that of its mirror reflection in daylight. They and ε are means over polarisations. The film is free-standing and has that mean ε, and the sunlight is AM1.5G. The sphere is far smaller than the wavelength, and a value for a range is a mean over photon energy.", "The lowest plasmon is taken as the first energy at which ε₁ rises through zero with an ε₂ under 2, or under 5 if that zero is sharp. The strongest peak of energy loss can lie far higher. Over 8 eV ε₁ often grazes zero, so the plasmon can be many eV wide, and another zero could have counted. Its energy hasn't been tested against measurement."], "values": {"unscreened_plasma_energy_of_free_electrons_eV": 5.09, "least_unscreened_plasma_energy_over_polarisations_eV": 3.72, "polarisation_of_plasmon_and_onset": "along a", "lowest_plasmon_eV": 13.6, "interband_onset_eV": null, "reflectance_percent": {"450 nm": 47, "550 nm": 59, "633 nm": 60, "650 nm": 60}, "permittivity_at_633_nm": {"ε1": -5.8, "ε2": 20}, "interband_ε2": {"0.5 eV": 72, "0.75 eV": 60, "1 eV": 31, "1.25 eV": 21, "1.5 eV": 20, "2 eV": 19, "3 eV": 10, "5 eV": 8.3}, "plasmonic_quality_−ε1/ε2_at_633_nm": 0.3, "colour_CIELAB": {"L*": 81, "a*": -2, "b*": 10, "C*": 11}, "sunlight_absorbed_by_an_opaque_piece_percent": 37, "daylight_through_a_10_nm_film_percent": 28, "width_of_hyperbolic_range_eV": 0.0, "absorption_of_a_small_sphere_in_water_um2_per_um3": {"400 to 700 nm": 20, "700 to 1350 nm": 5.3}, "mean_interband_ε2_from_800_to_2500_nm": 39}, "structure": {"cell": {"a": 4.071, "b": 6.595, "c": 11.171}, "sites": [["Ni", "2a", 0, 0, 0], ["Rh", "4i", 0, 0, 0.2912], ["Zn", "4h", 0, 0.1906, 0.5], ["Zn", "4j", 0.5, 0, 0.1428], ["Zn", "8l", 0, 0.2919, 0.1421]], "relaxed_in": "r²SCAN", "starting_structure": "a calculated one from the Alexandria database"}, "ground_state": {"method": "r²SCAN", "program": "our DFT code", "energy_above_hull_meV_per_atom": 79, "magnetic_order": "none"}, "repeats": [{"of": "a metal's optical spectrum", "report": ["Where the record gives no value, any figure that this repeat has for it isn't a value either.", "Optical spectrum by independent particles, in VASP with r²SCAN, on the structure that r²SCAN relaxed in our DFT code, without local fields or spin–orbit coupling. It takes from our DFT code what the highest bands add to ε₁. The free electrons' damping isn't calculated, but taken as 0.1 eV. VASP smears the transitions by 0.25 eV, against 0.1 in our DFT code, so more of the lowest ones' absorption can show at 0.5 eV.", "The free electrons' plasma energy is 5.15 eV (6.2 along a, 5.1 along b and 3.9 along c). The plasmon is given for light polarised along a, where the crystal conducts best. That polarisation's ε₁ first rises through zero at 3.07 eV, but with an ε₂ of 9.8 that is too damped to count as a plasmon. The lowest zero that is sharp, or has little loss, is the plasmon at 13.67 eV.", "The transitions between bands give a mean ε₂ of 76 at 0.5 eV, 35 at 1 eV, 18 at 2 eV, 10 at 3 eV and 8.4 at 5 eV. For light polarised along a, their ε₂ is already over 1 at 0.3 eV, the lowest energy that is looked at, so no onset is given. A clear window, in which it stays under 1 just above the plasmon, is looked for only where the plasmon lies under 5 eV.", "At 633 nm (1.96 eV) the mean ε is −5.9 + 19i, so that −ε₁/ε₂ is 0.31, and a flat surface reflects 60%, as a mean over polarisations. By axis it reflects 60% along a, 65% along b and 56% along c, a contrast of 9 points.", "It reflects 48% at 450 nm, 57% at 550 nm and 60% at 650 nm. In daylight that is a lightness L* of 80, with a* = −1 (red is positive and green negative) and b* = 9 (yellow is positive and blue negative), for a chroma of 9.", "An opaque piece absorbs 37% of sunlight (AM1.5G), and a free film 10 nm thick, with its ε averaged over directions, would pass 28% of daylight.", "A sphere of it in water, far smaller than the wavelength, has a cross-section for absorption, in μm² for each μm³, of 20 from 400 to 700 nm and 5.2 from 700 to 1350 nm, as means over photon energy. It has no strong, clear peak between 0.5 and 5 eV, but rises to 64 by 5 eV. The sphere's plasmon needs ε₁ near −3.5 and a small ε₂.", "From 800 to 2500 nm the transitions between bands give a mean ε₂ of 39. Within that range their ε₂ is 76 at 0.5 eV, 56 at 0.75 eV, 35 at 1 eV, 23 at 1.25 eV and 20 at 1.5 eV.", "From 3.53 eV to 4.04 eV, ε₁ is negative for one polarisation and positive for another, and that is the widest of several such stretches. But to count as hyperbolic it has to be larger in size than ε₂ in both, and no such range is 0.05 eV wide. Within that stretch it comes nearest at 3.80 eV, where ε is −0.45 + 11i along a, −1.5 + 12i along b and 1.5 + 13i along c.", "These values are from the mean of the spectra on several k-meshes, whose plasma energies are 5.1, 5.1 and 5.2 eV."]}], "notes_on_the_results": {"notes": ["The free electrons' plasma energy is 5.09 eV (6.1 along a, 5.1 along b and 3.7 along c). The plasmon is given for light polarised along a, where the crystal conducts best. That polarisation's ε₁ first rises through zero at 2.98 eV, but with an ε₂ of 9.7 that is too damped to count as a plasmon. The lowest zero that is sharp, or has little loss, is the plasmon at 13.60 eV.", "For light polarised along a, the ε₂ of the transitions between bands is already over 1 at 0.3 eV, the lowest energy that is looked at, so no onset is given. A clear window, in which it stays under 1 just above the plasmon, is looked for only where the plasmon lies under 5 eV.", "At 633 nm, depending on the polarisation, it reflects 57% along a, 65% along b and 58% along c, a contrast of 8 points.", "The absorption of a small sphere of it in water has no strong, clear peak between 0.5 and 5 eV, but rises to 65 μm² per μm³ by 5 eV. The sphere's plasmon needs ε₁ near −3.5 and a small ε₂.", "From 2.67 eV to 3.22 eV, ε₁ is negative for one polarisation and positive for another, and that is the widest of several such stretches. But to count as hyperbolic it has to be larger in size than ε₂ in both, and no such range is 0.05 eV wide. Within that stretch it comes nearest at 2.96 eV, where ε is −0.12 + 9.6i along a, −2.7 + 9.9i along b and 1.9 + 12i along c."]}, "run_times": {"this_property": ["Our DFT code, r²SCAN single point with independent-particle optics (11 atoms, 384 k-points, 138 bands, k·p interpolation between the k-points): 3.2 min on 4 vCPUs (Intel Xeon)."]}}